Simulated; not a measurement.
{"material": "amorphous Ta₄₁Hf₂₇Zr₂₇Al₅ oxide", "nominal_atomic_percent": {"Al": 1.57, "Hf": 8.49, "O": 68.55, "Ta": 12.89, "Zr": 8.49}, "how_its_cells_were_made": "The learned potential PET-MAD-S 1.6 cooled 6 melts of about 101 atoms (starting temperature 4200 to 4500 K) at 92 to 99 K/ps, with its pressure corrected to DFT's, to 45% of their starting temperature, and then to 300 K in a few ps. VASP, in r²SCAN+rVV10 without spin, then relaxed each glass's atoms and volume at 0 K. Springs kept the hot anions from pairing. So fast a quench leaves more disorder than a real glass has, and the composition may really crystallise or unmix.", "cell": "Number 3 of 6. One cell's values scatter about the glass's.", "atoms_in_the_cell": {"Al": 2, "Hf": 9, "O": 69, "Ta": 12, "Zr": 9}, "structure": {"method": "A learned potential's quench, last relaxed in r²SCAN+rVV10 by our DFT code.", "cubic_cell_side_angstrom": 10.784, "positions_angstrom": {"Al": [[0.65, 7.31, 7.05], [10.45, 7.73, 9.75]], "Hf": [[6.25, 9.56, 7.42], [5.77, 9.5, 3.97], [9.51, 10.73, 0.1], [0.56, 2.45, 5.66], [2.45, 9.48, 10.78], [2.06, 0.33, 3.22], [9.37, 2.88, 9.53], [3.32, 2.43, 0.4], [1.81, 4.9, 2.69]], "O": [[0.45, 9.7, 0.78], [6.04, 10.16, 2.0], [4.43, 5.27, 7.12], [10.67, 1.83, 3.65], [2.71, 9.4, 2.07], [0.23, 10.17, 3.14], [0.99, 7.11, 8.82], [2.04, 2.67, 9.6], [9.17, 9.0, 3.94], [10.11, 3.99, 5.06], [5.7, 0.19, 8.81], [9.0, 6.54, 5.72], [7.53, 0.93, 0.23], [7.76, 3.18, 2.64], [1.46, 10.08, 9.12], [2.27, 6.56, 6.75], [10.74, 7.25, 0.66], [1.77, 3.79, 7.0], [0.06, 4.45, 9.86], [7.58, 0.41, 6.87], [4.63, 4.48, 4.46], [9.78, 9.3, 9.47], [6.59, 8.81, 9.96], [2.27, 1.71, 1.89], [3.3, 0.46, 10.39], [6.79, 8.0, 2.97], [0.66, 1.33, 7.48], [1.98, 0.98, 5.15], [5.29, 1.89, 0.98], [10.73, 8.85, 6.79], [8.65, 9.18, 1.21], [8.89, 0.83, 2.22], [7.42, 0.32, 4.18], [7.42, 6.74, 0.48], [4.76, 3.0, 9.59], [7.29, 2.81, 9.05], [8.03, 8.76, 7.79], [10.73, 4.62, 2.06], [5.49, 5.84, 9.55], [4.0, 10.76, 3.92], [3.67, 9.0, 7.07], [9.11, 6.86, 2.62], [2.88, 5.44, 9.39], [9.32, 0.89, 9.06], [7.48, 5.24, 7.72], [5.46, 4.93, 1.78], [3.42, 7.96, 9.95], [10.32, 1.89, 0.37], [10.68, 5.69, 7.22], [7.16, 5.6, 4.14], [5.36, 10.62, 5.84], [7.77, 3.2, 5.79], [0.75, 7.56, 3.28], [4.97, 7.67, 1.16], [5.72, 7.63, 7.72], [3.35, 0.87, 7.32], [6.93, 8.54, 5.4], [2.65, 6.65, 1.78], [2.98, 4.25, 1.2], [9.17, 6.55, 9.54], [9.84, 0.73, 5.72], [5.86, 2.27, 3.94], [2.51, 6.12, 4.2], [9.8, 3.4, 7.63], [5.43, 2.58, 6.86], [8.68, 3.92, 0.38], [2.16, 9.22, 4.76], [4.43, 8.05, 4.17], [1.9, 3.65, 4.32]], "Ta": [[10.33, 8.47, 2.23], [9.45, 0.17, 3.99], [8.03, 7.35, 4.33], [6.65, 1.74, 5.76], [2.73, 7.91, 3.41], [3.36, 10.4, 5.83], [2.06, 1.01, 8.62], [6.1, 4.27, 3.37], [1.25, 4.93, 8.56], [6.11, 1.59, 9.91], [6.65, 8.47, 1.02], [9.07, 4.71, 6.43]], "Zr": [[9.7, 2.85, 2.06], [4.11, 6.0, 0.44], [7.24, 7.03, 9.06], [9.22, 5.81, 0.77], [9.49, 10.2, 7.56], [3.04, 4.85, 5.66], [5.75, 4.2, 8.16], [3.81, 7.12, 8.11], [6.81, 1.27, 2.28]]}}, "density": {"method": "The volume that VASP's r²SCAN+rVV10 gave after the learned potential's quench.", "known_error": "It was 4% from the measured density (root mean square) in 45 oxide glasses and dense films.", "g_per_cm3": 7.62}, "thermal_conductivity": {"method": "Calculated by the harmonic theory of Allen and Feldman, in r²SCAN+rVV10 without spin, by our plane-wave PAW DFT code. That relaxed the cell's atoms again at its volume, to 0.003 eV/Å, and found its force constants by perturbation theory, at 500 eV and Γ. They were interpolated to 4×4×4 wavevectors, with the long-ranged forces of the Born charges. A mode's diffusivity sums its couplings to the others by the heat flux, and we gave that sum's delta function a Gaussian's standard deviation of 1.1 meV, which is four spacings of the lower half of the modes. The modes have Bose–Einstein statistics, and the structure is frozen at every temperature. Anharmonicity, the long free paths of sound waves, any electrons' heat and a film's interfaces are left out.", "known_error": "It usually reads low, and it failed its check on films. For about 55 bulk oxide glasses at room temperature, it gave a median 0.8 of the measured value, and 0.65 to 1.1 for eight in ten. About a quarter of those were measured as diffusivities, which we multiplied by our own heat capacities. For 19 oxide and nitride films the median was 0.8 too, but that range was 0.5 to 1.6, and it predicted the changes between one laboratory's films no better than assuming none. In–Zn and In–Ga–Zn oxides read 0.45 to 0.75, and no oxide of Hf or Zr could be checked. Other temperatures are nearly unchecked, and the cold values can be much lower still, as Si₃N₄'s was at 100 K.", "cautions": ["Some of these results are doubtful; see the notes after them."], "at_300_k_w_per_m_k": 0.84, "along_x_y_and_z_at_300_k_w_per_m_k": [0.779, 0.857, 0.884], "by_temperature_w_per_m_k": {"100 K": 0.41, "150 K": 0.568, "200 K": 0.688, "250 K": 0.776, "300 K": 0.84, "400 K": 0.923, "500 K": 0.97, "600 K": 0.999}, "notes_on_the_results": {"cautions": ["In this cell, some interpolated modes away from Γ are imaginary, and are left out."]}}, "dielectric_response": {"method": "Perturbation theory in r²SCAN+rVV10 by our DFT code, on a shifted 2×2×2 mesh, with the ions' part from the harmonic modes at Γ. One soft mode can dominate that part in a cell.", "known_error": "These weren't themselves checked against measurements. In 356 oxide cells both constants were a median 2% above those of a method in VASP, whose static constant erred by about 25% against measured oxides. That one was 1.6 to 1.8 times too high for five of nine films with much La or Zr, and only 0.4 to 0.6 of the four highest measured constants, those of Nb₂O₅, SrTa₂O₆, LaLuO₃ and a bismuth borate.", "electronic_dielectric_constant": 4.49, "static_dielectric_constant": 28.1, "mean_born_charges_e": {"Al": 2.96, "Hf": 5.14, "O": -2.49, "Ta": 5.95, "Zr": 5.34}}, "run_times": ["r²SCAN+rVV10 relaxation, perturbation theory with a field and Allen–Feldman sums in our DFT code (101 atoms): 602 s on 16 vCPUs (AMD EPYC)."]}